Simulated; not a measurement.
{"material": "amorphous Hf₅₉Ti₄₁ oxide", "nominal_atomic_percent": {"Hf": 19.67, "O": 66.67, "Ti": 13.67}, "how_its_cells_were_made": "The learned potential PET-MAD-S 1.6 cooled 6 melts of about 102 atoms (starting temperature 4100 to 4400 K) at 89 to 97 K/ps, with its pressure corrected to DFT's, to 45% of their starting temperature, and then to 300 K in a few ps. VASP, in r²SCAN+rVV10 without spin, then relaxed each glass's atoms and volume at 0 K. Springs kept the hot anions from pairing. So fast a quench leaves more disorder than a real glass has, and the composition may really crystallise or unmix.", "cell": "Number 4 of 6. One cell's values scatter about the glass's.", "atoms_in_the_cell": {"Hf": 20, "O": 68, "Ti": 14}, "structure": {"method": "A learned potential's quench, last relaxed in r²SCAN+rVV10 by our DFT code.", "cubic_cell_side_angstrom": 10.593, "positions_angstrom": {"Hf": [[0.23, 8.78, 10.16], [2.91, 1.42, 3.82], [8.42, 0.25, 1.24], [6.48, 9.29, 9.31], [4.83, 3.2, 8.83], [6.27, 5.4, 0.29], [8.19, 7.49, 1.44], [1.25, 4.65, 4.09], [0.19, 1.69, 9.84], [9.68, 1.62, 4.32], [9.5, 10.41, 7.25], [9.54, 8.59, 4.62], [3.95, 4.38, 5.74], [6.77, 3.18, 3.06], [2.99, 8.81, 4.24], [0.73, 6.83, 6.83], [5.22, 8.55, 1.75], [6.16, 6.07, 7.64], [2.86, 2.69, 0.71], [6.8, 10.48, 4.06]], "O": [[10.59, 7.36, 8.66], [2.11, 1.09, 10.22], [10.32, 8.71, 6.5], [5.48, 4.37, 1.9], [3.91, 2.27, 7.13], [4.38, 6.4, 0.73], [9.93, 6.54, 5.28], [2.59, 10.24, 2.67], [10.56, 4.94, 2.42], [3.85, 2.01, 2.26], [4.76, 9.56, 0.11], [5.65, 4.13, 6.96], [9.78, 4.21, 9.95], [0.83, 8.55, 1.54], [8.76, 9.09, 0.17], [6.54, 7.57, 0.13], [2.61, 3.22, 4.66], [6.58, 3.49, 10.06], [1.71, 6.27, 0.45], [4.35, 1.86, 10.12], [5.03, 9.75, 3.41], [0.93, 1.46, 3.4], [4.29, 6.09, 6.77], [8.72, 10.46, 5.33], [7.67, 2.0, 4.69], [8.95, 2.78, 2.64], [5.41, 3.07, 4.66], [7.39, 8.52, 4.55], [7.71, 5.94, 8.98], [1.57, 6.59, 3.48], [0.78, 2.91, 0.86], [6.49, 2.04, 7.94], [2.24, 9.07, 10.04], [9.83, 6.84, 0.33], [2.27, 7.9, 5.95], [3.25, 0.05, 5.28], [10.21, 3.74, 5.03], [6.32, 6.97, 2.69], [7.13, 6.33, 5.88], [9.38, 10.47, 3.07], [8.91, 2.07, 0.26], [10.45, 1.5, 6.19], [9.14, 1.84, 8.32], [2.73, 4.47, 2.34], [10.53, 0.2, 0.83], [9.52, 7.48, 2.89], [10.15, 5.14, 7.48], [4.64, 5.58, 4.27], [5.17, 10.56, 8.42], [6.87, 1.23, 2.45], [7.18, 9.32, 2.07], [5.45, 7.91, 8.12], [8.16, 3.69, 6.58], [3.16, 9.7, 7.73], [7.75, 4.72, 3.98], [7.91, 9.59, 8.01], [8.06, 5.23, 1.21], [2.57, 6.85, 8.37], [0.82, 9.21, 4.09], [1.92, 5.26, 5.9], [5.86, 0.64, 5.77], [3.06, 4.11, 9.83], [3.76, 7.6, 2.81], [0.91, 2.83, 8.27], [7.07, 0.5, 10.23], [5.06, 5.3, 9.2], [0.08, 10.38, 8.89], [4.73, 8.19, 5.43]], "Ti": [[4.32, 0.48, 6.84], [3.67, 7.86, 7.2], [0.61, 6.73, 1.96], [8.69, 5.06, 5.4], [7.58, 2.05, 9.46], [10.18, 3.12, 7.17], [9.52, 5.82, 9.23], [3.4, 10.34, 9.62], [0.78, 10.21, 2.45], [6.06, 7.2, 4.58], [9.67, 3.83, 1.26], [4.07, 5.63, 2.5], [3.07, 5.97, 9.96], [6.58, 2.57, 6.14]]}}, "density": {"method": "The volume that VASP's r²SCAN+rVV10 gave after the learned potential's quench.", "known_error": "It was 4% from the measured density (root mean square) in 45 oxide glasses and dense films.", "g_per_cm3": 7.44}, "thermal_conductivity": {"method": "Calculated by the harmonic theory of Allen and Feldman, in r²SCAN+rVV10 without spin, by our plane-wave PAW DFT code. That relaxed the cell's atoms again at its volume, to 0.003 eV/Å, and found its force constants by perturbation theory, at 500 eV and Γ. They were interpolated to 4×4×4 wavevectors, with the long-ranged forces of the Born charges. A mode's diffusivity sums its couplings to the others by the heat flux, and we gave that sum's delta function a Gaussian's standard deviation of 1.2 meV, which is four spacings of the lower half of the modes. The modes have Bose–Einstein statistics, and the structure is frozen at every temperature. Anharmonicity, the long free paths of sound waves, any electrons' heat and a film's interfaces are left out.", "known_error": "It usually reads low, and it failed its check on films. For about 55 bulk oxide glasses at room temperature, it gave a median 0.8 of the measured value, and 0.65 to 1.1 for eight in ten. About a quarter of those were measured as diffusivities, which we multiplied by our own heat capacities. For 19 oxide and nitride films the median was 0.8 too, but that range was 0.5 to 1.6, and it predicted the changes between one laboratory's films no better than assuming none. In–Zn and In–Ga–Zn oxides read 0.45 to 0.75, and no oxide of Hf or Zr could be checked. Other temperatures are nearly unchecked, and the cold values can be much lower still, as Si₃N₄'s was at 100 K.", "at_300_k_w_per_m_k": 0.897, "along_x_y_and_z_at_300_k_w_per_m_k": [0.826, 0.907, 0.959], "by_temperature_w_per_m_k": {"100 K": 0.39, "150 K": 0.573, "200 K": 0.715, "250 K": 0.821, "300 K": 0.897, "400 K": 0.994, "500 K": 1.05, "600 K": 1.08}}, "dielectric_response": {"method": "Perturbation theory in r²SCAN+rVV10 by our DFT code, on a shifted 2×2×2 mesh, with the ions' part from the harmonic modes at Γ. One soft mode can dominate that part in a cell.", "known_error": "These weren't themselves checked against measurements. In 356 oxide cells both constants were a median 2% above those of a method in VASP, whose static constant erred by about 25% against measured oxides. That one was 1.6 to 1.8 times too high for five of nine films with much La or Zr, and only 0.4 to 0.6 of the four highest measured constants, those of Nb₂O₅, SrTa₂O₆, LaLuO₃ and a bismuth borate.", "electronic_dielectric_constant": 4.96, "static_dielectric_constant": 23.6, "mean_born_charges_e": {"Hf": 5.23, "O": -2.57, "Ti": 5.04}}, "run_times": ["r²SCAN+rVV10 relaxation, perturbation theory with a field and Allen–Feldman sums in our DFT code (102 atoms): 766 s on 16 vCPUs (AMD EPYC)."]}